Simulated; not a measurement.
{"formula": "Pb2SnF8", "space_group": "C2/m", "property": "effective masses", "method": {"name": "r²SCAN without spin–orbit coupling or phonons, as the bare bands' conductivity masses, averaged over each edge's carriers at 300 K", "program": "The DFT code and BoltzTraP2 26.3.1", "known_error": "Without spin–orbit coupling, masses in compounds of Tl, Pb, Bi, Po or At can be far off, and in our tests on two lead chalcogenides were about four times the measured ones or more."}, "notes": ["A carrier's mass is the harmonic mean over directions.", "The distance to the next band is the least at one k-point, among the states within 0.1 eV of the edge.", "Spin–orbit coupling on its heavy atoms can change the masses markedly.", "Coordinates of k are in the reciprocal axes of the conventional cell.", "The remaining notes are on the crystal's structure and ground state.", "Without spin–orbit coupling, the gap in r²SCAN of a halide of Tl or Pb is typically about 10% too narrow.", "With spin–orbit coupling a gap in r²SCAN is usually too narrow, so it needn't be nearer the real one than the gap without."], "values": {"electron_mass_mₑ": 0.99, "electron_masses_by_direction_mₑ": {"along b": 0.48, "at 3° from c": 1.3, "at 3° from the normal to the bc plane": 5.4}, "electron_density_of_states_mass_mₑ": 2.2, "effective_density_of_conduction_states_at_300_K_per_cm3": 7.9e+19, "conduction_bottom_at": "near k = (0, 0.58, 0)", "distance_to_the_next_conduction_band_eV": 1.71, "hole_mass_mₑ": 2.4, "hole_masses_by_direction_mₑ": {"at 7° from c": 1.3, "along b": 2.9, "at 7° from the normal to the bc plane": 6.8}, "hole_density_of_states_mass_mₑ": 5.6, "effective_density_of_valence_states_at_300_K_per_cm3": 3.3e+20, "valence_top_at": "zone-boundary point k = (0.5, 0.5, −0.5)", "distance_to_the_next_valence_band_eV": 0.09}, "structure": {"cell": {"a": 10.485, "b": 7.709, "c": 4.792, "beta": 108.77}, "sites": [["Pb", "4i", 0.3437, 0, 0.6556], ["Sn", "2a", 0, 0, 0], ["F", "4i", 0.1199, 0, 0.7632], ["F", "4i", 0.4184, 0, 0.1841], ["F", "8j", 0.1187, 0.1814, 0.2495]], "relaxed_in": "r²SCAN", "starting_structure": "a calculated one from the Alexandria database"}, "ground_state": {"method": "r²SCAN", "program": "dft", "energy_above_hull_meV_per_atom": 0, "magnetic_order": "none"}, "run_times": {"this_property": ["r²SCAN single point with band energies, 2 runs (11 atoms, 60 k-points): 8 s (bands at 1 k-point) and 18 s (bands at 89 k-points) on 4 vCPUs (Intel Xeon).", "r²SCAN single point with band energies, 4 runs (11 atoms, 60 k-points): from 9 s (bands at 320 k-points) to 14 s (bands at 259 k-points) on 16 vCPUs (Intel Xeon), summing to 46 s.", "BoltzTraP2, band interpolation and Boltzmann transport (11 atoms, 3 bands, 604 irreducible k-points): 5 s on 4 vCPUs (Intel Xeon).", "Together these used 14 vCPU-minutes."]}}